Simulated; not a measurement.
{"material": "amorphous Ge₄₉Sn₁₃Se₃₈", "family": "infrared chalcogenide glasses", "design": {"base": "Ge", "second": "Se", "second_percent": 38, "third": "Sn", "third_percent": 13, "fourth": null, "fourth_percent": 0}, "nominal_atomic_percent": {"Ge": 49.0, "Se": 38.0, "Sn": 13.0}, "method": "One cell of this glass, which learned potentials quenched from the melt and DFT then relaxed. One cell's values scatter about the glass's. The melts were cooled under a load, which was chosen to bring six trial glasses near their measured densities. So fast a quench leaves more disorder than a real glass has, and the composition may really crystallise or unmix. VASP then calculated the cells in r²SCAN+rVV10 at one k-point, without spin. A cell counts as relaxed if no force is over 0.15 eV/Å. A learned potential proposes how the ions follow a strain or a field, and directions in which it slides are pinned. That can leave one cell's modulus a fifth too high. The moduli are Voigt's averages, an upper bound. Neighbours are counted within 0.4 Å of the sum of their covalent radii but not across four-membered rings, and their means are over the atoms. The mean bond length averages each kind of bond's median. The formation energy is from the elements' crystals and molecules, whose runs had their own cutoff and k-meshes, with no correction. The electrons' responses are plain r²SCAN's. The spectrum is of independent electrons on a finer mesh, with the empty bands raised by HSE06's shift. Tauc's line is fitted where α is 100,000 to 400,000 per cm. The index is at 1550 nm, from that spectrum alone. The index leaves out the defects' absorption, below the Tauc gap or under 0.25 eV in r²SCAN. A nearly gapless cell's index can be a fifth from the others'.", "check_against_measurements": {"summary": "Against measurements on chalcogenide films and glasses, this method's mean error, and its root-mean-square error in a change, were: density 3% low and 4% (32 cases, and 1 with no value); Young's modulus 14% low and 20% (32 cases); index 7% high and 11% (18 cases); dielectric constant κ 4% high and 24% (8 cases, and 2 with no value); Tauc gap 22% low and 29% (27 cases). Over amorphous materials of all sorts, they were 1% high and 2% for 50 bond lengths, and 1% high and 13% for 53 coordination numbers. Between like materials the Tauc gap did no better than predicting no change. There were too few cases to judge dielectric constant κ. No formation energy or thermal conductivity was compared.", "properties": {"density": {"bar": "met", "least_change_taken_as_resolved": "10%"}, "Young's modulus": {"bar": "missed, with an error in a change of 20%, against a bar of 13% and 44% for predicting no change", "least_change_taken_as_resolved": "22%"}, "refractive index": {"bar": "missed, with an error in a change of 11%, against a bar of 3.5% and 22% for predicting no change", "least_change_taken_as_resolved": "13%"}, "mean bond length": {"bar": "missed, with an error in a change of 2.7% among films, against a bar of 2% and 22% for predicting no change", "least_change_taken_as_resolved": "4%"}, "mean coordination number": {"bar": "missed, with an error in a change of 13% (15% among films), against a bar of 10% and 69% for predicting no change", "least_change_taken_as_resolved": "17%"}}, "failed": {"Tauc gap, between like materials": "an error in a change of 29%, against a bar of 9% and 24% for predicting no change"}}, "atoms_in_the_cell": {"Ge": 49, "Se": 38, "Sn": 13}, "density_g_per_cm3": 5.155, "youngs_modulus_gpa": 37.066, "mean_coordination": 3.22, "mean_bond_length_angstrom": 2.552, "formation_energy_ev_per_atom": -0.096, "refractive_index": 4.385, "tauc_gap_ev": 0.563, "bulk_modulus_gpa": 31.821, "shear_modulus_gpa": 14.192, "hse06_gap_between_levels_at_gamma_ev": 0.797, "failures": ["It gave no response to a field. The electrons didn't reach self-consistency."], "structure_from_the_learned_potential": {"cubic_cell_side_angstrom": 13.754, "positions_angstrom": {"Ge": [[6.387, 8.396, 4.072], [6.943, 0.452, 5.833], [0.375, 8.659, 0.164], [9.636, 11.125, 2.808], [6.053, 2.305, 0.106], [8.56, 12.493, 1.047], [12.582, 5.71, 2.261], [6.065, 9.253, 10.614], [6.116, 12.132, 4.786], [2.133, 12.16, 4.621], [4.474, 1.872, 10.175], [1.677, 10.257, 12.37], [5.496, 8.191, 1.76], [13.678, 6.245, 0.099], [8.925, 0.107, 11.054], [6.637, 12.881, 11.562], [10.715, 4.991, 8.99], [2.759, 11.687, 0.419], [10.127, 13.54, 13.245], [11.747, 9.379, 0.007], [10.285, 8.422, 12.019], [9.901, 6.061, 12.612], [4.963, 0.741, 12.266], [4.11, 11.978, 8.139], [1.792, 1.997, 7.942], [4.141, 8.809, 5.121], [12.751, 2.992, 12.042], [2.846, 0.347, 13.445], [11.818, 11.791, 13.49], [2.618, 4.207, 1.562], [11.395, 1.902, 0.118], [4.092, 11.213, 5.783], [8.385, 2.897, 10.518], [13.287, 13.241, 6.135], [8.794, 10.125, 6.63], [12.422, 7.933, 3.851], [7.004, 11.274, 13.372], [4.709, 5.695, 1.862], [7.136, 6.29, 5.184], [7.821, 10.415, 4.408], [1.352, 11.383, 2.414], [4.867, 10.292, 0.487], [7.955, 9.282, 12.276], [8.12, 11.732, 8.357], [3.935, 0.722, 8.039], [0.658, 9.026, 2.623], [1.211, 9.399, 8.782], [6.029, 11.492, 9.59], [12.996, 12.497, 1.786]], "Se": [[8.241, 1.57, 4.185], [5.883, 3.786, 10.146], [0.662, 4.347, 3.141], [12.699, 3.62, 6.471], [8.785, 5.546, 10.524], [11.429, 8.386, 9.927], [9.48, 6.323, 4.349], [5.096, 1.922, 6.282], [7.548, 7.786, 0.43], [11.032, 3.695, 1.868], [3.143, 5.349, 8.184], [8.429, 2.656, 13.07], [12.258, 5.481, 12.017], [0.545, 11.039, 6.029], [5.634, 4.696, 13.574], [13.434, 11.808, 11.746], [5.015, 12.999, 2.883], [5.876, 4.662, 3.634], [1.457, 0.717, 5.021], [11.4, 12.621, 3.605], [10.651, 8.939, 2.165], [2.268, 2.851, 10.328], [1.664, 4.73, 13.207], [2.484, 11.275, 9.763], [4.303, 8.936, 12.258], [1.314, 7.618, 10.536], [5.326, 7.561, 9.113], [3.353, 1.907, 1.593], [13.527, 1.032, 1.141], [8.952, 3.856, 7.537], [2.765, 7.975, 3.266], [11.149, 10.011, 6.342], [8.166, 8.077, 7.566], [0.491, 6.84, 6.421], [9.682, 11.63, 10.152], [0.179, 0.286, 8.628], [8.312, 0.305, 7.753], [11.176, 2.705, 10.184]], "Sn": [[12.305, 10.765, 9.015], [7.011, 0.666, 2.064], [10.648, 7.321, 6.849], [12.808, 2.049, 3.679], [1.649, 4.294, 5.984], [2.893, 7.87, 7.306], [8.399, 4.973, 0.997], [10.143, 3.778, 5.076], [0.254, 5.683, 8.956], [6.117, 4.538, 7.443], [0.763, 0.84, 11.625], [11.586, 1.433, 7.732], [3.747, 6.196, 10.881]]}}, "structure_relaxed_by_dft": {"cubic_cell_side_angstrom": 13.768, "positions_angstrom": {"Ge": [[6.394, 8.388, 4.073], [6.854, 0.449, 5.844], [0.378, 8.654, 0.164], [9.951, 10.985, 3.048], [5.514, 2.251, 0.437], [8.603, 12.367, 1.307], [12.647, 5.626, 2.202], [6.128, 9.256, 10.623], [6.066, 12.133, 4.78], [2.133, 12.017, 4.643], [4.443, 1.889, 10.283], [1.57, 10.205, 12.228], [5.557, 8.233, 1.725], [13.667, 6.253, 0.033], [9.01, 0.155, 11.18], [6.709, 12.946, 11.648], [10.71, 5.201, 8.971], [2.763, 11.589, 0.322], [10.092, 13.447, 13.439], [11.764, 9.413, 0.135], [10.353, 8.527, 12.076], [9.975, 6.147, 12.678], [4.918, 0.681, 12.355], [4.131, 12.011, 8.201], [1.697, 1.986, 8.062], [4.152, 8.773, 5.136], [12.654, 2.906, 12.059], [2.73, 0.206, 13.45], [11.896, 11.849, 13.715], [2.716, 4.49, 1.501], [11.02, 2.021, 13.748], [4.102, 11.167, 5.861], [8.602, 2.855, 10.546], [13.05, 13.044, 5.875], [8.682, 10.126, 6.604], [12.281, 7.803, 3.77], [7.065, 11.312, 13.455], [4.838, 5.767, 1.793], [7.161, 6.288, 5.226], [7.785, 10.432, 4.32], [1.396, 11.34, 2.38], [4.902, 10.284, 0.436], [7.996, 9.333, 12.313], [8.091, 11.755, 8.363], [3.884, 0.727, 8.149], [0.579, 8.998, 2.649], [1.191, 9.393, 8.731], [6.047, 11.529, 9.679], [13.231, 12.755, 1.814]], "Se": [[8.112, 1.633, 4.203], [5.871, 3.773, 10.155], [0.91, 4.66, 3.121], [12.698, 3.726, 6.622], [8.821, 5.588, 10.613], [11.398, 8.437, 9.944], [9.486, 6.107, 4.26], [4.954, 1.899, 6.317], [7.475, 7.667, 0.267], [11.085, 3.561, 1.999], [3.218, 5.295, 8.167], [8.697, 2.75, 13.123], [12.286, 5.449, 11.979], [0.395, 10.849, 5.81], [5.798, 4.574, 13.608], [13.297, 11.795, 11.764], [4.957, 13.008, 2.865], [5.664, 4.724, 3.723], [1.423, 0.514, 5.108], [11.72, 13.296, 3.635], [10.521, 8.581, 2.076], [2.217, 2.873, 10.4], [1.669, 4.785, 13.161], [2.368, 11.384, 9.693], [4.302, 9.008, 12.186], [1.375, 7.592, 10.478], [5.416, 7.56, 9.105], [3.444, 2.187, 1.75], [0.057, 1.189, 1.113], [8.907, 4.136, 7.559], [2.854, 8.173, 3.171], [11.054, 10.192, 6.3], [8.302, 7.982, 7.482], [0.59, 6.789, 6.353], [9.721, 11.708, 10.119], [0.079, 0.309, 8.78], [8.254, 0.326, 7.764], [11.21, 2.791, 10.061]], "Sn": [[12.236, 10.792, 8.97], [7.01, 0.631, 2.024], [10.792, 7.348, 6.522], [13.123, 2.028, 3.578], [1.641, 4.166, 6.002], [2.914, 7.84, 7.313], [8.56, 4.975, 1.052], [10.164, 3.622, 5.208], [0.238, 5.647, 8.86], [5.987, 4.464, 7.493], [0.704, 0.753, 11.559], [11.635, 1.399, 7.651], [3.832, 6.202, 10.893]]}}, "run_times": ["melt and quench on a learned NEP in LAMMPS, and an anneal on PET-MAD-S 1.6, 6 runs (100 atoms): 1,205 to 1,293 s each on 4 vCPUs (AMD EPYC).", "r²SCAN+rVV10 relaxation in VASP, 6 runs (100 atoms): 621 to 1,909 s each on 16 vCPUs (AMD EPYC).", "r²SCAN response to a field in VASP, with no result: 6,407 s on 16 vCPUs (AMD EPYC).", "r²SCAN+rVV10 elastic constants in VASP, 6 runs (100 atoms): 615 to 1,274 s each on 16 vCPUs (AMD EPYC, Intel Xeon).", "HSE06 levels in VASP, 4 runs (100 atoms): 104 to 370 s each on 16 vCPUs (AMD EPYC, Intel Xeon).", "r²SCAN optical spectrum in VASP, 4 runs (100 atoms): 383 to 611 s each on 16 vCPUs (AMD EPYC).", "r²SCAN response to a field in VASP, 3 runs (100 atoms): 1,955 to 3,421 s each on 16 vCPUs (AMD EPYC).", "r²SCAN+rVV10 force constants in VASP, 3 runs (100 atoms): 428 to 676 s each on 16 vCPUs (AMD EPYC)."]}